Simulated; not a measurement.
{"formula": "B4C", "space_group": "Cm", "property": "the thermal expansion, the Grüneisen parameter, and the volume and bulk modulus when warm", "method": {"name": "quasi-harmonic phonons, starting from the crystal as relaxed in r²SCAN", "program": "The DFT code; the learned potential PET-OMAD; the learned potential PET-MAD; the learned potential PET-OMat", "settings": {"functional": "PBEsol", "axes": false}, "run_in": "PBEsol", "by_quantity": ["bulk modulus: PBEsol, Reuss's bound at 300 K, on the crystal relaxed again in that", "Grüneisen parameter: PBEsol, quasi-harmonic to first order, at 300 K, on the crystal relaxed again in that", "heat capacity: PBEsol, quasi-harmonic to first order, at constant pressure, with the electrons' part, if any, at 300 K, on the crystal relaxed again in that", "linear thermal expansion: PBEsol, quasi-harmonic to first order, at 300 K, on the crystal relaxed again in that; a mean over directions", "mean linear thermal expansion: PBEsol, quasi-harmonic to first order, on the crystal relaxed again in that; a mean over directions"], "in_general": "Phonons at a few wavevectors are calculated with the crystal pulled and pushed, after relaxing it in the chosen functional. Grüneisen's relation gives the expansion, at the volume of 0 K. Further anharmonicity and magnetic disorder are left out. For 50 simple crystals at 300 K, PBEsol and r²SCAN were typically 5–10% off measurement, and one time in ten a quarter off (Adachi, 2009; Corruccini and Gniewek, 1961; others). The DFT code gives the forces and stresses. Our own scripts take the compliance and the phonons by finite differences, and sum over the modes. Learned potentials, on structures that they relaxed, usually guide the choice of wavevectors and swelling.", "caveats": ["Learned potentials only chose its wavevectors and screened its stability.", "This first-order formula was chosen here over the full quasi-harmonic one because it matched measured expansions better, and this crystal may have been among those compared.", "Real boron carbide has mostly B₁₁C icosahedra and C–B–C chains, and is rhombohedral because the C takes different places in different icosahedra. In this ordered monoclinic model it always takes the same."]}, "caution": "Some of these results are doubtful; see the notes after them.", "structure": {"cell": {"a": 8.753, "b": 5.594, "c": 5.045, "beta": 118.8}, "sites": [["B", "2a", 0, 0, 0], ["B", "2a", 0.1852, 0, 0.6568], ["B", "2a", 0.3834, 0, 0.6312], ["B", "2a", 0.6939, 0, 0.8083], ["B", "4b", 0.0249, 0.1625, 0.324], ["B", "4b", 0.1327, 0.2568, 0.1185], ["B", "4b", 0.2509, 0.2543, 0.5141], ["B", "4b", 0.3566, 0.161, 0.304], ["C", "2a", 0.1965, 0, 0.9944], ["C", "2a", 0.5729, 0, 0.9232], ["C", "2a", 0.8177, 0, 0.701]], "relaxed_in": "r²SCAN", "starting_structure": "a calculated one from the Materials Project"}, "values": {"mean_linear_thermal_expansion_at_300_K_by_PBEsol_in_10⁻⁶/K": 2.2, "mean_linear_thermal_expansion_from_300_to_1000_K_by_PBEsol_in_10⁻⁶/K": 4.7, "mean_Grüneisen_parameter_at_300_K_by_PBEsol": 0.64, "thermal_pressure_coefficient_at_300_K_by_PBEsol_in_MPa/K": 1.55, "Reuss_bulk_modulus_at_300_K_by_PBEsol_in_GPa": "235.3 (and 243.5 at 0 K without vibrations)", "heat_capacity_at_constant_pressure_at_300_K_by_PBEsol_in_J/(K·mol_of_atoms)": 10.6, "volume_at_300_K_with_vibrations_by_PBEsol_in_Å³_per_atom": "7.26 (and 7.17 without them)", "mean_linear_thermal_expansion_at_300_K_in_the_full_quasi-harmonic_approximation_by_PBEsol_in_10⁻⁶/K": 2.2, "share_of_the_positive_part_of_the_expansion_at_300_K_that_modes_with_a_negative_Grüneisen_parameter_cancel_by_PBEsol_in_%": 3}, "notes_on_the_results": {"notes": ["Thermal expansion, quasi-harmonic to first order, in the DFT code with PBEsol, after relaxing the crystal again in that method, to 7.17 Å³ per atom. The phonons are frozen waves at one special wavevector, in a supercell of 30 atoms, with the crystal pulled and pushed by up to 0.8%. The wavevectors were chosen by the learned potentials PET-OMAD and PET-MAD, which give 2.8 and 1.8 × 10⁻⁶/K for the mean coefficient, on structures that the potentials relaxed and DFT didn't. In our tests such a set typically missed a denser one's mean coefficient by 1%, and one time in ten by 4%.", "At 300 K the mean linear coefficient is 2.2 × 10⁻⁶/K. The mean coefficient is 0.0 at 100 K, 0.8 at 200 K, 3.3 at 400 K, 4.2 at 500 K, 5.2 at 700 K, 5.8 at 1000 K and 6.2 at 1300 K, and averages 4.7 from 300 to 1000 K. The modes and the stiffness are kept as at 0 K, so a real crystal's coefficient usually rises further when hot.", "At 300 K the coefficient is the mean Grüneisen parameter, 0.64, times the heat capacity, 2.43 J/(K cm³), over three times the bulk modulus, 235.6 GPa by Reuss's bound, all at the volume that zero-point motion gives at 0 K. The first two multiply to the thermal pressure coefficient, by which the pressure rises at fixed volume: 1.55 MPa/K. The full quasi-harmonic approximation, which lets the crystal soften as it swells and here, as a simplification, takes each frequency as a straight line in the strain, gives 2.2 × 10⁻⁶/K, and in insulators tends to overshoot.", "The lowest third of the modes, at 453 cm⁻¹ on average and with 80% of their kinetic energy on B, have a Grüneisen parameter of 0.32, and add 0.6 × 10⁻⁶/K to the mean coefficient. For the middle third (720 cm⁻¹, 84% on B) those are 0.94 and 1.0, and for the highest (1037 cm⁻¹, 75% on B) 1.13 and 0.6. In our test, a finer set of wavevectors typically moved such a parameter by under 0.1, but by up to 0.4, and a frequency by up to 6%. Modes with a negative Grüneisen parameter cancel 3% of what the rest adds.", "Zero-point motion changes the static crystal's volume by +1.19%, and warming to 300 K by a further +0.06%, which makes 7.26 Å³ per atom. That takes the bulk modulus from the static crystal's 243.5 GPa to 235.3. The heat capacity at 300 K is 10.6 J/(K·mol of atoms) at constant volume, and 10.6 at constant pressure.", "The calculated modes' frequencies follow, in cm⁻¹ at the volume of 0 K, with each one's Grüneisen parameter under an even pressure in brackets. At the zone-boundary point q = (1, 0, 0): 283 (−0.25), 296 (0.05), 346 (0.00), 348 (0.06), 407 (0.24), 407 (0.22), 421 (0.04), 424 (−0.27), 485 (0.87), 522 (1.02), 536 (0.74), 563 (0.75), 576 (0.70), 579 (0.65), 601 (0.86), 617 (0.95), 619 (0.86), 640 (0.66), 647 (0.77), 701 (1.01), 701 (0.90), 704 (0.79), 714 (1.05), 743 (0.89), 751 (1.22), 764 (1.18), 781 (1.00), 784 (0.94), 804 (1.04), 825 (0.94), 846 (0.83), 858 (1.05), 866 (1.04), 887 (1.16), 982 (0.70), 995 (1.32), 1015 (1.31), 1025 (1.37), 1041 (1.36), 1050 (1.29), 1070 (1.02), 1100 (1.30), 1106 (1.28), 1137 (1.37), 1583 (0.64). Here q is in the reciprocal axes of the conventional cell.", "In DFT the crystal is stable at the wavevectors that were calculated, near the volume that zero-point motion gives it, and hasn't been tested elsewhere. It is stable throughout the zone in the learned potentials PET-OMAD, PET-MAD and PET-OMat, on structures that the potentials relaxed and DFT didn't. Left out are defects, melting and other changes of phase, and any anharmonicity beyond the modes' shift with strain."], "on_the_method": {"caveats": ["The wavevectors were chosen by the learned potentials PET-OMAD and PET-MAD, which give 2.8 and 1.8 × 10⁻⁶/K for the mean coefficient, on structures that the potentials relaxed and DFT didn't. In our tests such a set typically missed a denser one's mean coefficient by 1%, and one time in ten by 4%.", "For the middle third (720 cm⁻¹, 84% on B) those are 0.94 and 1.0, and for the highest (1037 cm⁻¹, 75% on B) 1.13 and 0.6. In our test, a finer set of wavevectors typically moved such a parameter by under 0.1, but by up to 0.4, and a frequency by up to 6%."]}}, "run_times": {"this_calculation": ["PBEsol single point, 114 runs: from 2 s (15 atoms, 80 k-points) to 30 s (30 atoms, 72 k-points) on 4 vCPUs (Intel Xeon), summing to 24 min.", "PBEsol relaxation (15 atoms, 80 k-points, 7 steps): 20 s on 4 vCPUs (Intel Xeon).", "The learned potential PET-OMAD, relaxation, and quasi-harmonic phonons in supercells (15-atom unit cell): 2.8 min on 4 vCPUs (AMD EPYC).", "The learned potential PET-MAD, relaxation, and quasi-harmonic phonons in supercells (15-atom unit cell): 3.5 min on 4 vCPUs (AMD EPYC).", "The learned potential PET-OMat, relaxation, and quasi-harmonic phonons in supercells (15-atom unit cell): 2.7 min on 4 vCPUs (AMD EPYC).", "Together these used 2.2 vCPU-hours."]}}